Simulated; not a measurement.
{"material": "amorphous SiO₂/largely crystalline HfO₂ with an oxide layer of 50% In and 50% Sn", "family": "dipole layers between amorphous silica and largely crystalline hafnia", "design": {"dopant": "Sn", "codopant": "In", "share": 50}, "added_cations_1e14_per_cm2": {"In": 3.63, "Sn": 3.63}, "method": "Learned potentials made this structure. NEP89 quenched the two films, and PET-MAD relaxed them, and then, with every mass set to 25 u, melted the middle of the stack at 5000 K, held it at 3200 K for 4.5 ps, cooled it to 1400 K in 9 ps and then to 100 K, and relaxed it. r²SCAN at 500 eV (PAW, Γ point, dipole correction) then relaxed it for up to 12 steps, towards 0.12 eV/Å. Atoms tagged 0 stayed where the potentials put them, and those tagged 2 moved as one body. The undoped stacks' and crystalline oxides' values were calculated beforehand in the DFT code, with the same PAW files. A threshold shift is the vacuum step of a blank, which is the same stack with a layer of HfO₂, less this stack's.", "check_against_measurements": "This method missed its check: for six elements, differences between mean shifts were 0.32 V off, where 0.25 was allowed and predicting no change gives 0.44. That supports a large change's direction, and not its size. The other quantities are unchecked. No measured shift was compared for In. No measured shift was compared for Sn.", "limits": "There is no silicon channel, gate metal or fixed charge, and the layer was put at the interface by hand. The potentials have no explicit long-range electrostatics. PET-MAD's energies favour large dipoles more than r²SCAN's do, so it probably exaggerates differences between layers. The slab's free faces can set its gap. The melt's height is fixed by an assumed volume for each oxide, which the added thickness mostly repeats.", "note": "This is one small glass. Its step scatters from glass to glass by 0.6 to 1.2 V, depending on the layer, so only the mean of many is a prediction. A state's shares are as the DFT code divides it among the atoms, and another division would give other shares.", "zero_of_the_shifts": "The blank only adds HfO₂ to HfO₂, which should shift nothing, yet its vacuum step lies 0.26 ± 0.05 V from that of the stack with no layer, for an unknown cause. So the zero of these shifts is unsure by about that much, and those from the blank were mostly more negative than the measured ones. This layer's mean shift is negative from the blank and positive from the stack with no layer, so the calculation doesn't show which way it moves a threshold.", "threshold_shift_of_all_cells_V": {"mean": -0.106, "standard_error": 0.069, "cells": 125, "mean_from_the_stack_with_no_layer": 0.149}, "r2SCAN": {"vacuum_step_hafnia_less_silica_eV": -1.022, "slab_gap_eV": 2.816, "highest_filled_state_shares": {"O": 0.96, "Si": 0.01, "Hf": 0.03, "Sn": 0.0, "In": 0.0}, "lowest_empty_state_shares": {"O": 0.57, "Si": 0.03, "Hf": 0.03, "Sn": 0.26, "In": 0.11}, "threshold_shift_V": 0.015, "largest_force_left_eV_per_angstrom": 0.175, "dopants": {"In": {"effective_coordination_number": 5.24, "oxygen_bond_angstrom": 2.146, "share_of_its_oxygens_on_Si": 0.17, "share_of_its_oxygens_on_Hf": 0.61}, "Sn": {"effective_coordination_number": 4.96, "oxygen_bond_angstrom": 2.042, "share_of_its_oxygens_on_Si": 0.32, "share_of_its_oxygens_on_Hf": 0.53}}, "Si_O_Si_bridges": 44, "oxygens_on_one_Si": 8, "O_O_bonds": 0}, "structure_from_the_learned_potentials": {"cell_angstrom": [10.5, 10.5, 29.0], "elements": "O Si O Si O O O O O O Si O Si O O O O Si O Si O O O Si O O Si O O O O Si Si Si O O Si O Si O O O O O O O Si Si Si O Si O Si Si O Si O O O O Si O Si Si O O O O O O Si O O Hf O O Hf Hf Hf Hf O Hf O O Hf O Hf Hf Hf Hf O Hf O O O Hf O O Hf Hf O O O O O O O O O O O Hf Hf O O O O O Hf O Hf Hf O Hf Hf O O O Hf O O O O O O O Hf O O O O O O O O O O Sn O O O Sn Sn O O In Sn O In O In In O O O O", "tags": "0111001110100100101001000110011000001110001100011101000001111011111110112112122221121222211112211221122221221212112122212112111222211211111212111111111111111111111111", "positions_angstrom": [[3.092, 1.121, 7.606], [0.489, 8.587, 11.501], [5.217, 6.096, 10.036], [6.013, 10.425, 10.226], [2.183, 6.984, 5.815], [3.866, 6.94, 7.855], [1.536, 2.161, 9.618], [10.444, 7.569, 10.371], [2.915, 0.914, 11.486], [9.058, 6.115, 8.524], [2.95, 9.985, 10.672], [5.565, 9.463, 7.448], [1.804, 0.98, 8.571], [0.414, 5.008, 10.035], [3.583, 2.873, 5.792], [0.832, 9.074, 6.453], [10.16, 9.964, 11.286], [8.568, 6.41, 7.014], [2.006, 10.102, 9.358], [7.041, 9.083, 8.009], [3.903, 4.361, 8.089], [0.145, 8.084, 12.959], [1.005, 6.893, 8.126], [4.42, 4.039, 6.575], [9.868, 6.897, 6.124], [5.849, 7.959, 12.09], [5.706, 9.368, 12.9], [9.535, 0.22, 5.445], [8.294, 2.97, 8.074], [0.54, 1.749, 12.114], [4.471, 9.884, 10.122], [8.001, 0.454, 5.978], [0.483, 0.132, 6.18], [3.167, 1.306, 6.001], [6.786, 10.088, 5.24], [8.024, 4.979, 6.391], [1.706, 5.002, 11.056], [9.394, 4.432, 12.486], [7.883, 4.303, 11.953], [7.524, 7.674, 7.256], [7.779, 2.079, 5.799], [0.487, 0.898, 7.627], [6.936, 9.212, 9.608], [7.129, 3.424, 13.124], [7.997, 10.326, 7.507], [5.934, 3.531, 6.781], [3.774, 6.914, 6.211], [7.873, 2.327, 9.547], [1.869, 2.105, 11.202], [2.138, 8.819, 11.455], [7.532, 3.424, 6.723], [4.906, 5.584, 12.773], [3.947, 5.738, 8.962], [5.308, 9.598, 5.851], [4.627, 8.132, 5.499], [0.841, 7.464, 6.602], [4.285, 0.281, 5.433], [6.526, 1.342, 9.558], [6.196, 0.062, 11.831], [8.734, 1.153, 12.957], [9.651, 0.934, 11.656], [4.343, 5.45, 5.747], [10.472, 6.381, 9.281], [5.724, 6.357, 11.623], [7.641, 3.582, 10.53], [1.178, 5.538, 12.499], [2.38, 3.58, 11.507], [2.775, 5.769, 10.109], [9.078, 1.498, 10.25], [1.712, 0.873, 5.368], [0.074, 4.86, 13.524], [7.74, 1.147, 15.928], [3.756, 3.018, 21.753], [0.804, 7.936, 14.786], [4.776, 8.139, 15.917], [8.956, 8.265, 23.708], [6.409, 1.351, 17.668], [10.253, 3.013, 23.336], [2.342, 8.266, 22.235], [5.005, 3.014, 23.338], [6.477, 10.014, 21.946], [3.882, 3.044, 19.543], [7.861, 8.111, 16.053], [9.005, 6.513, 21.75], [8.854, 9.852, 19.605], [8.956, 1.267, 23.708], [10.253, 6.513, 23.336], [10.254, 10.013, 23.337], [7.59, 1.264, 22.232], [3.506, 6.566, 16.179], [2.525, 8.226, 20.08], [1.236, 1.42, 18.216], [10.375, 7.905, 16.602], [9.005, 10.013, 21.75], [3.707, 8.267, 23.711], [6.404, 4.764, 18.185], [7.454, 10.025, 18.06], [3.707, 4.77, 23.712], [2.341, 4.767, 22.236], [3.736, 6.435, 19.523], [9.646, 5.599, 18.003], [0.897, 4.764, 23.758], [3.707, 1.267, 23.71], [8.956, 4.766, 23.709], [1.228, 6.516, 21.947], [10.005, 5.975, 14.651], [9.007, 3.014, 21.75], [6.15, 8.263, 23.756], [8.03, 1.207, 20.095], [6.478, 3.013, 21.947], [10.239, 10.26, 18.143], [5.004, 10.013, 23.337], [1.228, 8.467, 18.158], [7.768, 8.275, 20.164], [6.149, 1.264, 23.759], [10.231, 8.128, 19.496], [1.227, 3.014, 21.949], [1.228, 10.016, 21.948], [7.591, 4.764, 22.232], [5.142, 1.119, 19.355], [2.34, 1.265, 22.236], [8.874, 6.591, 19.584], [2.393, 10.137, 18.245], [7.59, 8.264, 22.233], [3.849, 10.057, 19.66], [2.674, 4.754, 20.055], [2.614, 1.36, 20.134], [3.756, 10.015, 21.752], [5.004, 6.513, 23.336], [6.477, 6.514, 21.945], [3.756, 6.517, 21.752], [4.829, 6.079, 17.777], [7.115, 5.142, 16.022], [0.898, 8.264, 23.76], [5.192, 4.679, 19.801], [7.634, 2.999, 18.077], [8.854, 2.982, 19.647], [4.888, 0.471, 16.641], [0.157, 2.487, 19.414], [0.898, 1.263, 23.76], [0.321, 1.907, 16.576], [6.149, 4.763, 23.758], [4.906, 8.453, 19.09], [2.395, 6.808, 17.899], [2.696, 1.218, 15.006], [6.612, 9.926, 14.143], [5.476, 2.447, 14.74], [8.784, 6.316, 16.323], [7.34, 6.635, 18.256], [5.2, 3.114, 17.693], [7.266, 5.788, 11.765], [3.821, 9.917, 15.339], [0.708, 1.587, 14.7], [0.643, 3.53, 14.273], [2.131, 6.55, 14.798], [6.22, 8.236, 17.466], [7.06, 1.431, 14.038], [2.718, 2.745, 17.863], [5.782, 4.564, 14.35], [4.167, 9.553, 13.416], [8.96, 9.934, 16.244], [3.826, 2.704, 16.059], [4.056, 4.726, 15.546], [10.49, 10.21, 14.796], [2.225, 8.886, 15.96], [7.928, 4.775, 20.078]]}, "structure_after_r2SCAN": {"cell_angstrom": [10.5, 10.5, 29.0], "elements": "O Si O Si O O O O O O Si O Si O O O O Si O Si O O O Si O O Si O O O O Si Si Si O O Si O Si O O O O O O O Si Si Si O Si O Si Si O Si O O O O Si O Si Si O O O O O O Si O O Hf O O Hf Hf Hf Hf O Hf O O Hf O Hf Hf Hf Hf O Hf O O O Hf O O Hf Hf O O O O O O O O O O O Hf Hf O O O O O Hf O Hf Hf O Hf Hf O O O Hf O O O O O O O Hf O O O O O O O O O O Sn O O O Sn Sn O O In Sn O In O In In O O O O", "tags": "0111001110100100101001000110011000001110001100011101000001111011111110112112122221121222211112211221122221221212112122212112111222211211111212111111111111111111111111", "positions_angstrom": [[3.092, 1.121, 7.606], [0.406, 8.567, 11.44], [5.255, 6.096, 9.952], [5.969, 10.415, 10.191], [2.183, 6.984, 5.815], [3.866, 6.94, 7.855], [1.542, 2.159, 9.609], [10.432, 7.519, 10.325], [2.947, 0.896, 11.464], [9.058, 6.115, 8.524], [2.924, 9.954, 10.682], [5.565, 9.463, 7.448], [1.804, 0.98, 8.571], [0.471, 4.948, 9.933], [3.583, 2.873, 5.792], [0.832, 9.074, 6.453], [10.082, 9.934, 11.153], [8.568, 6.41, 7.014], [2.004, 10.098, 9.355], [7.041, 9.083, 8.009], [3.903, 4.361, 8.089], [-0.06, 8.025, 12.842], [1.005, 6.893, 8.126], [4.42, 4.039, 6.575], [9.868, 6.897, 6.124], [5.865, 7.959, 11.977], [5.725, 9.318, 12.836], [9.535, 0.22, 5.445], [8.294, 2.97, 8.074], [0.543, 1.657, 12.035], [4.45, 9.812, 10.137], [8.001, 0.454, 5.978], [0.483, 0.132, 6.18], [3.167, 1.306, 6.001], [6.786, 10.088, 5.24], [8.024, 4.979, 6.391], [1.722, 4.958, 11.002], [9.41, 4.326, 12.221], [7.865, 4.301, 11.816], [7.524, 7.674, 7.256], [7.779, 2.079, 5.799], [0.487, 0.898, 7.627], [6.928, 9.216, 9.608], [7.169, 3.439, 13.019], [7.997, 10.326, 7.507], [5.934, 3.531, 6.781], [3.774, 6.914, 6.211], [7.8, 2.314, 9.498], [1.89, 2.075, 11.187], [2.054, 8.83, 11.476], [7.532, 3.424, 6.723], [4.878, 5.599, 12.636], [3.947, 5.738, 8.962], [5.308, 9.598, 5.851], [4.627, 8.132, 5.499], [0.841, 7.464, 6.602], [4.285, 0.281, 5.433], [6.461, 1.321, 9.493], [6.162, 0.103, 11.803], [8.735, 1.161, 12.867], [9.634, 0.912, 11.552], [4.343, 5.45, 5.747], [10.483, 6.338, 9.251], [5.742, 6.364, 11.526], [7.479, 3.577, 10.433], [1.13, 5.479, 12.41], [2.4, 3.55, 11.48], [2.807, 5.775, 10.126], [9.022, 1.521, 10.194], [1.712, 0.873, 5.368], [0.015, 4.726, 13.356], [7.605, 1.187, 15.596], [3.715, 2.87, 21.393], [0.604, 7.798, 14.654], [4.585, 8.073, 15.726], [8.916, 8.116, 23.347], [6.424, 1.237, 17.429], [10.213, 2.865, 22.975], [2.301, 8.118, 21.874], [4.965, 2.866, 22.977], [6.436, 9.866, 21.585], [3.836, 2.932, 19.206], [7.664, 7.752, 15.581], [8.965, 6.365, 21.39], [8.829, 9.689, 19.237], [8.915, 1.118, 23.347], [10.212, 6.365, 22.975], [10.214, 9.865, 22.976], [7.55, 1.116, 21.872], [3.432, 6.382, 15.9], [2.468, 8.127, 19.714], [1.217, 1.294, 17.978], [10.219, 7.617, 16.472], [8.965, 9.864, 21.39], [3.667, 8.119, 23.351], [6.405, 4.6, 17.894], [7.477, 9.819, 17.582], [3.666, 4.622, 23.351], [2.3, 4.619, 21.876], [3.707, 6.3, 19.188], [9.52, 5.176, 17.781], [0.857, 4.616, 23.398], [3.666, 1.119, 23.35], [8.916, 4.617, 23.348], [1.188, 6.368, 21.586], [9.904, 5.808, 14.456], [8.966, 2.866, 21.389], [6.109, 8.115, 23.395], [8.025, 1.067, 19.65], [6.438, 2.865, 21.586], [10.448, 10.128, 18.158], [4.964, 9.865, 22.976], [1.212, 8.393, 17.891], [7.736, 8.101, 19.801], [6.108, 1.115, 23.398], [10.211, 7.903, 19.195], [1.187, 2.866, 21.588], [1.187, 9.868, 21.587], [7.551, 4.616, 21.872], [5.145, 0.988, 19.063], [2.3, 1.117, 21.876], [8.888, 6.421, 19.28], [2.536, 10.032, 17.826], [7.55, 8.116, 21.872], [3.859, 9.929, 19.322], [2.619, 4.618, 19.703], [2.585, 1.204, 19.789], [3.715, 9.867, 21.392], [4.964, 6.365, 22.976], [6.436, 6.365, 21.585], [3.716, 6.369, 21.391], [4.867, 6.001, 17.461], [7.038, 4.914, 15.781], [0.858, 8.116, 23.399], [5.124, 4.562, 19.469], [7.611, 2.862, 17.751], [8.887, 2.898, 19.272], [4.849, 0.472, 16.298], [0.215, 2.466, 19.145], [0.858, 1.115, 23.399], [0.142, 1.802, 16.426], [6.108, 4.615, 23.397], [4.903, 8.292, 18.837], [2.37, 6.658, 17.596], [2.475, 1.051, 14.81], [6.784, 9.821, 13.97], [5.225, 2.34, 14.189], [8.714, 6.078, 16.128], [7.404, 6.491, 17.882], [5.192, 2.987, 17.37], [7.28, 5.799, 11.69], [3.602, 9.824, 15.247], [0.476, 1.446, 14.567], [0.538, 3.388, 14.1], [2.059, 6.545, 14.554], [6.149, 8.009, 17.178], [6.934, 1.455, 13.727], [2.702, 2.617, 17.54], [5.696, 4.478, 14.152], [4.225, 9.562, 13.363], [8.386, 9.696, 15.477], [3.786, 2.497, 15.745], [3.938, 4.55, 15.288], [10.256, 10.059, 14.626], [1.95, 8.842, 15.765], [7.828, 4.618, 19.754]]}, "run_times": ["melt and quench of 2 cells with the learned potential PET-MAD, 64 runs (166 atoms): 2,500 to 6,075 s each on 4 vCPUs (AMD EPYC, Intel Xeon).", "r²SCAN relaxation, 127 runs (166 atoms): 131 to 1,155 s each on 16 vCPUs (AMD EPYC, Intel Xeon).", "HSE06 single point, 4 runs (166 atoms): 437 to 1,219 s each on 16 vCPUs (AMD EPYC, Intel Xeon)."]}